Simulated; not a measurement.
{"film": "amorphous Ga–Zn oxide (Ga:Zn = 2:1)", "defect": "one added H", "method": "Plane-wave PAW DFT in VASP 6.6.1, with the potentials In_d, Ga_d_GW, Zn, O and H, at 450 eV, in a periodic amorphous cell of about 72 metal atoms, made self-consistent at the one k-point (¼, ¼, ¼). Each run begins with a rough one in PBEsol, which in a charged cell gives a BRMIX warning, as it starts from neutral atoms. Every run is a single point at a structure that r²SCAN relaxed in our DFT code, in a cell that a learned potential had quenched. A defect's structure is a minimum from a search about one site. It needn't be the lowest there, nor its charge the stable one. The cell has one defect for about 100 O, and a uniform background cancels any charge. Its O are matched to the perfect film's by the least movement, which also names any vacant site, and a distance from the defect is from the nearest of that site and its H. r²SCAN and LAK are meta-GGAs, and HSE06 is a screened hybrid. A quadrupole coupling, as NMR sees it, is C_Q = eQV_zz/h, where V_zz is the largest principal value in size of the electric field gradient at the nucleus, with the atoms at rest and no spin. η is that tensor's asymmetry, from 0 to 1, and near 1 the sign of C_Q means little. Q is 2.85783 for ²H, −25.58 for ¹⁷O, 772 for ¹¹⁵In, 107 for ⁷¹Ga and 122 for ⁶⁷Zn, in mb (Pyykkö, Mol. Phys. 116, 1328, 2018), the last good to 8%. The cores are frozen, so their polarisation is left out. The atoms described are any H, any hydroxyl's O, the nearest metal to any H on metal and, where electrons are trapped, the nearby metal or pair of metals whose spheres gain most s electrons in r²SCAN. Beside an H, those must also match the metals that hold the electrons in our DFT code. If that leaves no O or no metal, the most changed one is added, which is that within 4 Å whose 1s level the defect moves most, up or down. In, Ga and Zn count as bonded to O within 2.65, 2.35 and 2.5 Å, and to H within 2.45, 2.2 and 2.25, and H to O within 1.3.", "film's_making": "The film is modelled by 8 cubic, periodic and stoichiometric cells of 168 atoms, with no surface and no hydrogen of their own. A learned potential cooled each from a melt, at 10 K/ps from 1,900 to 700 K, at no pressure. r²SCAN relaxed the cells to zero pressure, though a cube keeps a shear stress of about 1 GPa, and aged them: it put a vacancy (neutral, and +2) or a proton at each O, or a hydride beside each metal atom, relaxed, undid that and relaxed again, and kept any form that was over 0.04 eV lower with no O–O or metal–metal bond. A wider search can still find lower ones. A sputtered or ALD film isn't made so, and its structure may differ.", "known_errors": "Against PySCF's r²SCAN with all electrons in 11 small molecules, the gradients at In, Ga and Zn were on average 10 to 12% too small with the usual potentials, and 2 to 4% with semicore ones, which free the next s and p shells. With either they were about 4% too small at O, and 3% too large at H. In four cells of amorphous InGaZnO₄, semicore potentials raised In's by 10%, Ga's by 9% and Zn's by 4%. No value here is corrected for that. In five defects' cells with the usual potentials, a cutoff of 600 eV or four k-points moved an element's in r²SCAN by under 1% on average. No larger cell was tried, and no second code has repeated a film.", "lab_check": "Against seven measured couplings of Zn, Ga and O in crystalline oxides and hydroxides, r²SCAN's median miss was 20%, which misses our bar of 15%, LAK's 20% and HSE06's 18%. r²SCAN's were 20 to 26% too small at three Ga, 43% at the one Zn, and up to 17% too large at three O. With semicore potentials, which we tried afterwards, its median miss was 18%. We found none at In or H, or in a film.", "series": "Quadrupole couplings: added H atoms in amorphous Ga–Zn oxide (Ga:Zn = 2:1)", "cell": {"name": "cell 2, site 126", "atoms_with_no_defect": "Ga48 Zn24 O96", "side_Å": 12.77, "film's_density_g/cm³": 5.08}, "charge": "−1", "hydrogen_is": "a hydroxyl", "atoms_within_4_Å_of_the_defect_or_described_below,_by_their_numbers_in_this_cell,_xyz_in_Å": "H 168: 0.00 0.00 0.00; O 101: 0.41 -0.69 -0.59; O 83: -0.26 1.08 1.30; Zn 63: 2.01 -1.17 0.65; Zn 48: -0.77 -2.18 -1.04; Zn 53: 1.14 0.02 -2.35; O 126: 0.33 -1.58 2.14; Zn 71: 1.57 1.95 1.25; Ga 24: -0.50 0.05 2.78; Ga 34: -1.50 2.43 0.64; O 82: 2.84 0.57 0.69; O 93: -0.48 2.80 -0.93; O 74: -2.61 1.49 -0.65; O 135: -2.59 -1.56 -1.21; O 87: 2.26 1.54 -1.87; Ga 46: -1.51 2.19 -2.35; O 107: -1.66 0.54 -3.16; Ga 11: 1.20 3.07 -1.68; Ga 8: -0.34 -3.26 1.82; O 140: 2.77 -2.69 -0.49; O 119: -1.17 -3.72 0.27; O 88: 1.81 3.52 0.14; O 85: 0.35 -3.50 -1.91", "about_this_form": ["Its H is bonded as at charge +1, and metals nearby trap the two further electrons. Except in Ga-rich films with no In, such forms nearly always lie over their site's form at +1 in HSE06, even with the Fermi level at the conduction edge.", "The film doesn't go back once this defect is undone, so its changes include a lasting rearrangement."], "nuclei": [{"nucleus": "²H of atom 168", "is": "a hydroxyl's H", "neighbours_(and_how_many_O_each_metal_has)": "nearest O at 0.995 and 1.71 Å; its O has Zn at 1.95 Å (4 O), Zn at 2.04 Å (2 O), Zn at 2.08 Å (5 O)", "C_Q_MHz": {"r²SCAN": 0.206, "LAK": 0.204, "HSE06": 0.207}, "η": {"r²SCAN": 0.01, "LAK": 0.01, "HSE06": 0.01}}, {"nucleus": "¹⁷O of atom 101", "is": "a hydroxyl's O", "neighbours_(and_how_many_O_each_metal_has)": "Zn at 1.95 Å (4 O), Zn at 2.04 Å (2 O), Zn at 2.08 Å (5 O); H at 0.995 Å", "from_the_defect_Å": 0.99, "in_the_perfect_film": "Zn at 1.81 Å (4 O), Zn at 1.84 Å (4 O), Zn at 1.91 Å (5 O)", "moved_from_there_Å": 0.42, "in_the_perfect_film_in_r²SCAN": {"C_Q_MHz": 5.22, "η": 0.21}, "C_Q_MHz": {"r²SCAN": -4.23, "LAK": -4.48, "HSE06": -4.33}, "η": {"r²SCAN": 0.15, "LAK": 0.14, "HSE06": 0.17}}, {"nucleus": "⁶⁷Zn of atom 53", "is": "a metal with a share of the trapped electrons", "neighbours": "O at 1.94 and 2.04 Å; nearest metal Zn at 2.33 Å", "from_the_defect_Å": 2.61, "in_the_perfect_film": "O at 1.81, 1.90, 2.14 and 2.16 Å; nearest metal Ga at 2.71 Å", "moved_from_there_Å": 1.02, "s_electrons_gained_in_r²SCAN": 0.13, "in_the_perfect_film_in_r²SCAN": {"C_Q_MHz": -42.0, "η": 0.27}, "C_Q_MHz": {"r²SCAN": 42.3, "LAK": 42.8, "HSE06": 42.8}, "η": {"r²SCAN": 0.56, "LAK": 0.56, "HSE06": 0.6}}], "other_atoms_within_4_Å": {"columns": "the atom (and its neighbours), its distance from the defect in Å, C_Q in MHz in the perfect film in r²SCAN, the same here in r²SCAN, LAK and HSE06, and η here in r²SCAN", "rows": ["O 83 (Ga2Zn) 1.71 6.24 4.19 4.01 4.30 0.48", "Zn 63 (5 O) 2.41 -28.1 18.7 19.0 18.9 0.31", "Zn 48 (4 O) 2.53 31.2 29.0 29.4 29.2 0.43", "O 126 (Ga2Zn2) 2.68 -3.94 -3.72 -3.55 -3.86 0.47", "Zn 71 (4 O) 2.79 8.4 11.7 11.9 12.2 0.79", "Ga 24 (5 O, was 4 O) 2.83 -16.0 -14.8 -14.9 -15.4 0.67", "Ga 34 (6 O) 2.93 -18.2 -14.2 -14.3 -14.7 0.35", "O 82 (GaZn2, was GaZn3) 2.98 -4.36 4.79 4.56 4.90 0.55", "O 93 (Ga3, was Ga3Zn) 2.99 -1.90 3.82 3.46 4.07 0.31", "O 74 (Ga3) 3.07 3.89 3.59 3.34 3.70 0.64", "O 135 (Ga2Zn) 3.26 5.87 5.78 5.34 5.98 0.32", "O 87 (Ga2Zn, was GaZn2) 3.31 4.07 5.00 4.70 5.15 0.61", "Ga 46 (5 O) 3.55 9.2 -16.7 -16.8 -17.3 0.74", "O 107 (Ga2Zn) 3.61 4.57 4.19 3.89 4.39 0.42", "Ga 11 (5 O) 3.70 15.1 -11.6 -11.7 -11.8 0.64", "Ga 8 (4 O) 3.75 -16.5 13.8 13.9 14.4 0.84", "O 140 (Ga2Zn) 3.90 -5.07 4.96 4.55 5.21 0.82", "O 119 (Ga3Zn) 3.91 -3.51 -3.38 -3.23 -3.50 0.67", "O 88 (GaZn3) 3.97 2.87 1.74 1.66 1.81 0.76", "O 85 (Ga2Zn) 4.00 5.28 5.33 4.97 5.52 0.59"]}, "run_times": ["r²SCAN ground state, with core levels and field gradients, in VASP, 2 runs (168 to 169 atoms): 451 to 726 s each on 16 vCPUs (AMD EPYC, Intel Xeon).", "LAK ground state, with core levels and field gradients, in VASP (169 atoms): 592 s on 16 vCPUs (AMD EPYC).", "HSE06 ground state, with core levels and field gradients, in VASP (169 atoms): 3,835 s on 16 vCPUs (AMD EPYC)."]}